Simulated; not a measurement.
{"formula": "LaSn", "space_group": "Cmcm", "property": "Mössbauer parameters", "of": {"nucleus": "119Sn"}, "method": {"name": "r²SCAN", "program": "dft", "known_error": "In our tests its isomer shifts missed 27 measured ones by 0.12 mm/s on average, and its splittings were typically a quarter off, and too large for tin(II)."}, "notes": ["The parameters are for atoms at rest. Velocities are for the γ ray of 23.87 keV. The splitting has the sign of eQVzz, for the excited level's tabulated quadrupole moment Q of −132 mb (Stone, IAEA, INDC(NDS)-0833, 2021).", "The hyperfine field rests on the calculated magnetic order, leaves out its orbital and dipolar parts, and isn't given as a value. At Sb in Pd₂MnSb it was 15% too large (Phys. Rev. C 13, OSTI 7362589).", "The isomer shift is against CaSnO₃ or SnO₂, from the density at the nucleus by a straight line that is fitted to the measured shifts of 27 sites. How well it ranks similar crystals hasn't been tested.", "Spin–orbit coupling is left out, which can move the gradients at and beside Sn. In our tests it moved some heavy elements' by next to nothing, and Bi's in Bi₂Se₃ by over half.", "The gradients are those of the magnetic state, whose order, uneven filling of the orbitals or slight distortion can give a site a gradient or an asymmetry that the structure's symmetry forbids.", "The remaining notes are on the crystal's structure and ground state.", "A crystal with this formula and space group has been made, but this one began from another, predicted structure, and needn't have the same arrangement of atoms."], "caution": "The crystal's structure or ground state is in some doubt; see the notes after the results.", "structure": {"cell": {"a": 4.825, "b": 14.626, "c": 7.297}, "sites": [["La", "4c", 0, 0.0453, 0.25], ["La", "4c", 0, 0.7762, 0.25], ["Sn", "8f", 0, 0.3967, 0.0448]], "relaxed_in": "r²SCAN", "starting_structure": "a calculated one from the Alexandria database"}, "values": {"sites": {"Sn": {"isomer_shift_mm_per_s": 1.97, "quadrupole_splitting_mm_per_s": 1.42, "Vzz_1e21_V_per_m2": -16.8, "asymmetry": 0.33, "Vzz_axis": "along a", "contact_hyperfine_field_T": null}}}, "ground_state": {"method": "r²SCAN", "program": "dft", "energy_above_hull_meV_per_atom": 0, "magnetic_order": "ferromagnetic", "kind_of_order_is_decided_in_this_method": false}, "notes_on_the_results": {"notes": ["At Sn the calculation gives a contact hyperfine field of −0.4 T, counted as positive along the crystal's net spin moment.", "By Löwdin's projections, Sn's valence shell holds 1.38 s and 2.93 p electrons, of which the p orbital along the axis of Vzz holds 1.12 electrons, and the two across it 0.91 each on average. These counts move charge from anions to cations, so they compare only between sites with like neighbours, and to about 0.03 electron. In our tests such counts followed large changes of a gradient, but not always those of about 10%. In a few test crystals an s electron was worth about +3.6 mm/s of shift, and a p electron −0.4.", "The remaining notes are on the crystal's structure and ground state.", "The magnetic order is undecided, since a rougher run with opposed spins, which are slight within the atomic spheres, ended near or below parallel spins and wasn't followed up. DFT often gives a metal weak moments that the real one lacks, so this one's may not be real."]}, "run_times": {"this_property": ["r²SCAN single point with electric field gradients, 2 runs (8 atoms, spin-polarised): 55 s (750 k-points) and 1.9 min (1,536 k-points) on 16 vCPUs (AMD EPYC).", "r²SCAN single point (8 atoms, 360 k-points, spin-polarised): 42 s on 16 vCPUs (AMD EPYC).", "Together these used 56 vCPU-minutes."]}}